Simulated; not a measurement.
{"formula": "Sc2V3Si4", "space_group": "P2_1/c", "property": "Bader charges", "method": {"name": "r²SCAN, with Bader's analysis of the density", "program": "our DFT code", "known_error": "In our tests on over 100 crystals, our DFT code's and VASP's mean charges of an element differed by 0.01 e in the median, and by about 0.3 e at most, in perchlorates, where our DFT code's match a calculation with all the electrons."}, "notes": ["Sites are numbered by element in the order of the structure's list, and are given only where an element's atoms differ by 0.05 e or more.", "A Bader charge is not an oxidation state: in a salt it's usually smaller, and in an alloy it also counts how the atoms share the space.", "Our own script averages the atoms' charges, and gives any maximum of the density on a bond between two like atoms of a non-metal or metalloid to those atoms.", "Electrons between the atoms, as in an electride, count as an atom's unless the density has a maximum there."], "caution": "The crystal's structure or ground state is in some doubt; see the notes after the results.", "structure": {"cell": {"a": 6.608, "b": 6.601, "c": 6.487, "beta": 109.39}, "sites": [["Sc", "4e", 0.3123, 0.1688, 0.4396], ["V", "2a", 0, 0, 0], ["V", "4e", 0.2438, 0.6752, 0.2529], ["Si", "4e", 0.0058, 0.1285, 0.6311], ["Si", "4e", 0.4167, 0.5386, 0.6362]], "relaxed_in": "r²SCAN", "starting_structure": "a calculated one from the Alexandria database"}, "values": {"mean_charges_e": {"Sc": 1.48, "V": 0.8, "Si": -1.34}, "charges_of_unlike_sites_e": {"Si1": -1.3, "Si2": -1.38}, "mean_basin_volumes_Å3": {"Sc": 10.6, "V": 11.3, "Si": 19.6}}, "ground_state": {"method": "r²SCAN", "program": "our DFT code", "energy_above_hull_meV_per_atom": 0, "magnetic_order": "antiferromagnetic"}, "notes_on_the_results": {"notes": ["The remaining notes are on the crystal's structure and ground state.", "DFT often gives a metal weak moments that the real one lacks, so this one's may not be real."]}, "run_times": {"this_property": ["Our DFT code, r²SCAN single point with Bader charges (36 atoms, 192 k-points, spin-polarised): 2.5 min on 16 vCPUs (AMD EPYC)."]}}